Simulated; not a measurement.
{"formula": "PbTeO3", "space_group": "P4_1", "property": "relaxed structure and formation energy", "method": {"name": "r²SCAN", "program": "dft", "known_error": "On oxides and halides in our tests, it missed measured formation enthalpies by 0.07 eV per atom and volumes by 1% on average. Its competing phases and elements may have used any of our builds. Put on one zero, their energies agreed within 0.13 meV per atom in nine of ten, but about one magnetic run in fifty ended in another state."}, "notes": ["A learned potential took the relaxation's first steps, and DFT finished it. No distortion of lower symmetry was looked for, except any that an order of spins or orbitals brings, so the crystal may be unstable against one.", "The values with spin–orbit coupling rest on a further run, with no atom moved. All the others leave it out. In our tests on four compounds of Pb, formation energies lay 0.12 eV per atom below measured enthalpies on average without the coupling, and 0.03 below with it.", "The hull is built from a list of measured and predicted phases of these elements, in the same method. Most of those were relaxed by a learned potential and then loosely by DFT, which in a few left the potential's cell as it was.", "Without spin–orbit coupling, which lowers free atoms of Tl, Pb, Bi and Po, the cohesive energy is too high.", "A label such as O1 counts that element's sites, in the structure's order.", "The formation energy is relative to fcc Pb, trigonal Te and O₂ molecules.", "The gap in r²SCAN is typically 20 to 30% too narrow, by our tests.", "With spin–orbit coupling a gap in r²SCAN is usually too narrow, so it needn't be nearer the real one than the gap without."], "values": {"formation_energy_eV_per_atom": -1.218, "energy_above_hull_meV_per_atom": 0, "cohesive_energy_eV_per_atom": 3.94, "band_gap_eV": 3.18, "gap_is_direct": false, "least_direct_gap_eV": 3.48, "density_g_per_cm3": 7.37, "volume_Å3_per_atom": 17.26, "magnetic_order": "none", "formation_energy_with_spin_orbit_eV_per_atom": -1.143, "band_gap_with_spin_orbit_eV": 2.99, "least_direct_gap_with_spin_orbit_eV": 3.19, "dimensions_of_bonding": 3, "is_polar": true, "nearest_neighbours_Å": {"Te–O": 1.87, "Pb–O": 2.25}, "neighbours": {"Pb": "6 O at 2.25 to 2.73 Å", "Te": "3 O (1 at 1.87, 1 at 1.88 and 1 at 1.89 Å) [TeO₃ trigonal pyramid]", "O1": "1 Te at 1.88 Å and 2 Pb at 2.51 and 2.65 Å", "O2": "1 Te at 1.89 Å and 2 Pb at 2.25 and 2.69 Å", "O3": "1 Te at 1.87 Å and 2 Pb at 2.45 and 2.73 Å"}, "shortest_distances_of_other_pairs_Å": {"Pb–Pb": 3.98}, "lowest_mixture_of_other_formulas": [{"formula": "Pb2Te3O8", "space_group": "Cmcm", "share_of_atoms": 0.743, "formation_energy_eV_per_atom": -1.197, "structure_is_from": "the Materials Project"}, {"formula": "Pb3O2(TeO3)", "space_group": "Cmc2_1", "share_of_atoms": 0.257, "formation_energy_eV_per_atom": -1.238, "structure_is_by_analogy": true}], "energy_above_that_mixture_meV_per_atom": -10}, "measured": ["Measured on PbTeO3 (plumbotellurite): density 7.16 g/cm³ (X-ray).", "Measured on PbTeO3 (tetragonal): density 7.59 g/cm³ (calculated from X-ray cell).", "Measured on TePbO3 (C2/c): volume 17.79 Å³/atom (diffraction).", "Measured on TePbO3 (C2/c): volume 17.46 Å³/atom (295 K, diffraction)."], "structure": {"cell": {"a": 5.363, "c": 11.998}, "sites": [["Pb", "4a", 0.2442, 0.2441, 0], ["Te", "4a", 0.2497, 0.2562, 0.4913], ["O", "4a", 0.018, 0.6143, 0.3387], ["O", "4a", 0.0634, 0.8801, 0.9521], ["O", "4a", 0.1215, 0.4773, 0.5976]], "relaxed_in": "r²SCAN", "before_relaxation": {"source": "a calculated one from the Materials Project", "space_group": "P4_1", "cell": {"a": 5.35, "c": 11.968}, "sites": [["Pb", "4a", 0.2431, 0.246, 0], ["Te", "4a", 0.2522, 0.2567, 0.4892], ["O", "4a", 0.0193, 0.6118, 0.3376], ["O", "4a", 0.0613, 0.8808, 0.9504], ["O", "4a", 0.1236, 0.4778, 0.596]]}}, "notes_on_the_results": {"notes": ["Through its 6 O, Pb shares edges with 2 Pb, and corners with 2 Pb (Pb–O–Pb 104°) and 6 Te. Through its 3 O, Te shares corners with 6 Pb.", "Another structure of this formula, a measured one (COD 2217765) in space group C2/c, lies 10 meV per atom above the crystal.", "The relaxed crystal is itself among the listed phases, one from the Materials Project, and the Materials Project or the COD lists a sample in its space group.", "No moments survive from a start with parallel spins.", "The band gap is indirect, from a point near k = (0.36, 0.06, 0) to M. The least direct gap lies at a point near k = (0.2, 0.19, 0). Here k is in the reciprocal axes of the conventional cell."]}, "run_times": {"relaxation_and_ground_state": ["r²SCAN single point, 3 runs (20 atoms): from 9 s (16 k-points) to 25 s (128 k-points) on 4 vCPUs, summing to 52 s.", "r²SCAN relaxation (20 atoms, 36 k-points, 8 steps): 17 s on 16 vCPUs (Intel Xeon).", "r²SCAN single point with band energies (20 atoms, 36 k-points, bands at 31 k-points): 8 s on 16 vCPUs (AMD EPYC).", "r²SCAN single point with band energies, 3 runs (20 atoms, 36 k-points): from 12 s (bands at 10 k-points) to 29 s (bands at 29 k-points) on 4 vCPUs, summing to 62 s.", "r²SCAN+SOC single point with band energies (20 atoms, 16 k-points, bands at 12 k-points): 77 s on 4 vCPUs (Intel Xeon 6975P-C).", "r²SCAN+SOC single point with band energies (20 atoms, 16 k-points, with a search for the band edges over many further k-points): 17 s on 16 vCPUs (AMD EPYC).", "Together these used 24 vCPU-minutes."]}}